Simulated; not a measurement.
{"subject": "A step of wet etching: the Hf–O bond of HfF₃–OSi(OH)₃, attacked in water by water, with 3 further water molecules", "context": "The cluster is a free molecule that stands for one site of a silicate of Hf, with no lattice to hold it. A metal starts with at most four neighbours here, fewer than it has in many solids, and so may react far more easily than its film. Its levels include its uptake of water, which is taken to be fast, so they aren't like for like with a nonmetal's. It can take up only the case's own few waters, which it shares with any second metal, so it may still have too few. The etchant is met in rinses and every aqueous bath. Clusters and etchants are crossed systematically, so this needn't be a workable etch, and one step's rate isn't a film's etch rate.", "cluster_smiles": "O[Si](O)(O)[O:2][Hf:1]([F])([F])[F]", "etchant_smiles": "[OH2:3]", "numbered_atoms": "1 is the centre, 2 leaves it, and 3 or an atom like it attacks. Protons on N, O, S and halogens are free to move, so the names are of the starting forms.", "total_charge": 0, "method": {"search": "A learned potential (OrbMol-v2), with a correction for the solvent that we fitted to DFT, searched at random for the complexes, intermediates and saddles, with protons passing directly or by way of the other molecules. It kept only paths on which the named etchant breaks the named bond, though a water may bind the centre too, and which leave the cluster's other bonds whole. So an attack by another of the molecules, on another bond or on a capping group may be faster. It also left out structures with a further bridge to a metal, which can be much lower. Most of that search ran on a quicker network that we taught to copy the potential, which then refined the lowest. A second search tried more of the waters on each metal, and other ways of sharing them and their protons, at the minima and saddles of the likelier paths, and a third did so again at those that then seemed to decide the barrier. DFT converged those that seemed clearly lower, and ωB97M-V chose among them. B3LYP-D4 binds each of a metal's ligands about 10 kJ/mol more weakly than ωB97M-V. That, and its liking for H₃O⁺, were then allowed for in choosing those forms, the paths and the side wells. All structures are closed shells, so no path by way of radicals, or of the solid's own electrons and holes, was searched.", "structures_and_vibrations": "B3LYP-D4 in PySCF, in a C-PCM continuum of water with SMD's radii (but at least 2 Å for metals), then converged the lowest candidates, followed each saddle downhill to both its ends by relaxations in short steps, and gave the vibrations, by differences of its forces. Its basis is def2-SVP on H to F, and def2-TZVP on heavier atoms without the main groups' f functions, with diffuse functions on N, chalcogens and halogens. Every structure, vibration and energy here is from DFT or beyond. ", "energies": "Final energies are single points by PySCF, in the def2-TZVPD basis with density fitting, in SMD's continuum of water at 25 °C, with SMD18's radii for Br and I and at least 2 Å for each metal. Elements past Kr have def2's scalar-relativistic core potentials, and there is no other relativity, no spin–orbit coupling and no counterpoise correction. The second continuum is C-PCM, with 1.2 times the van der Waals radii (1.32 Å for H, and at least 2.4 Å for metals) and no surface tensions. The values in a vacuum are on the same structures. There most ions with two or more negative charges don't bind their last electrons, which only the basis holds in. CCSD(T) is a composite estimate of its basis limit in a vacuum, with ωB97M-V's solvation energy added: Hartree–Fock in quadruple zeta, MP2's correlation extrapolated from triple and quadruple zeta (both by PySCF), and Psi4's DLPNO-CCSD(T) less its local MP2 in triple zeta, with its normal cut-offs, but for a tight one on pairs and looser ones on triples. The bases are jun-cc-pV(n+d)Z for H, B to F and Al to Cl, cc-pwCVnZ for the d block, and aug-cc-pwCVnZ less its highest diffuse shell for the heavier p block, with core potentials from Cu on. The d block's outer cores and the heavier p block's d shells are correlated, and other cores are frozen. On 14 small reactions of ours, the local approximation was 0.014 eV (0.6% of their mean size) from canonical CCSD(T) on average, and at most 0.04 eV (3%), and bound every complex a little too weakly.", "charges_and_bond_orders": "Charges, Wiberg's bond orders (both in intrinsic atomic orbitals) and frontier levels are ωB97M-V's in SMD. Atoms are numbered by their lines in that point's own structure, and angles are in degrees.", "free_energies": "A free energy adds to each method's energy the zero-point and thermal terms of a rigid rotor and harmonic oscillator, with Grimme's free-rotor entropy for soft modes, at 1 mol/L. Each state is the lowest arrangement that was found for it, with no symmetry number or entropy of conformers, so values are for one bond. Changes of conformer and of hydrogen bonds, the moves of protons away from an intermediate's centre or within the reactants' and products' complexes, and a metal's uptake of water are all taken to be fast.", "barriers_and_rates": "The barrier is the largest rise in free energy along the path, from the separate reactants, their complex, or any intermediate that is reached before that rise's top. B3LYP-D4, with estimated thermal terms, judges which minima off the path are so reached. But where such a minimum seemed deep enough to raise the barrier, and its way in lay within about 30 kJ/mol of that top, ωB97M-V at 25 °C settles it for all methods. Every method's barrier is along the path that is lowest by ωB97M-V, which needn't be its own lowest. Rates are Eyring's, with no tunnelling or recrossing. The continuum is that of pure water at 25 °C at every temperature, which is a rough stand-in for a hot or concentrated bath, and its own entropy is counted in the energy. Bringing molecules together costs a gas's entropy here, so a barrier from the separate reactants probably grows too fast with temperature, by roughly 15 kJ/mol in 100 K, and these rates give no reliable activation energy."}, "known_errors": "These calculations missed their check against measurements, in every method. On 31 measured rates of molecules in water, ωB97M-V's barriers are 13 kJ/mol (17%) off on average, which is over a hundredfold in rate. It orders 49 of 53 clearly different pairs of molecules' rates rightly, but its differences are about as far off as the measured ones are large. Against 19 etch rates of Si, Ge and their compounds, each taken as one site's barrier, it's 27 kJ/mol (30%) off, and orders only 16 of 21 clear pairs rightly, so it doesn't predict selectivities. Its 22 activation energies are 30 kJ/mol (51%) too low on average. No molecule tested an oxidation, fluoride's attack on Si, or any bond of Si or Ge but Si–O, and nothing tested HfO₂, ZrO₂, a low-k film or any III–V compound but AlN. For metals, ωB97M-V's barriers are 15 kJ/mol (29%) too low on average for eight exchanges on dissolved Al and Ga. Against nine etch rates of metals' oxides they are 44 (54%) too low, and order only 8 of 14 clear pairs rightly. In our own tests, three new searches in place of the one, with an earlier and less thorough way of following them up, moved 102 barriers by 4 kJ/mol (6%) on average, 13 of them by over 10, and by at most 26. Converging and vibrating the structures again in a triple-zeta basis on every atom moved 21 smaller cases' barriers by 1.2 kJ/mol (1.4%) on average, and by at most 4. The forces leave out the grid's response. Adding it, on a finer grid, moved 34 structures' free energies by 0.3 kJ/mol on average (0.4% of a typical barrier), and by at most 3.", "separate_reactants": {"about": "The zero of every level is the cluster alone at 1 mol/L, and the etchant together with its waters at 13.8 mol/L, which is pure water's 55.3 shared among such clusters, each in the continuum. Its metal has taken up no more water there, so the other levels include any that it then binds.", "cluster": {"centre": "Hf6", "centre's_charge": 2.11, "centre's_neighbours": [{"atoms": "Hf6–O5", "group": "O(Si), which leaves", "length_ang": 1.948, "bond_order": 0.89, "charge": -0.94, "hydrogen_bonds_accepted": 0}, {"atoms": "Hf6–F7", "group": "F", "length_ang": 1.946, "bond_order": 0.76, "charge": -0.55, "hydrogen_bonds_accepted": 0, "angle_from_the_leaving_atom": 109}, {"atoms": "Hf6–F8", "group": "F", "length_ang": 1.944, "bond_order": 0.76, "charge": -0.55, "hydrogen_bonds_accepted": 0, "angle_from_the_leaving_atom": 108}, {"atoms": "Hf6–F9", "group": "F", "length_ang": 1.947, "bond_order": 0.75, "charge": -0.55, "hydrogen_bonds_accepted": 0, "angle_from_the_leaving_atom": 109}], "highest_filled_eV": -11.519, "lowest_empty_eV": 0.431}, "etchant_with_its_waters": {"molecules": "4 H₂O", "highest_filled_eV": -11.552}}, "mechanism": "hydrolysis, in which the metal's uptake of water isn't counted as a step of its own", "lowest_path_found": [{"point": "the reactants' complex", "molecules": "HfSiH₇O₆F₃ + 2 H₂O", "free_energy_at_25_C_kJ_per_mol": {"ωB97M-V": -91.3, "PBE0-D3(BJ)": -78.5, "r²SCAN-D4": -90.9, "LC-ωPBE-D3(BJ)": -85.3, "ωB97M-V in C-PCM": -129.3}, "energy_without_thermal_terms_by_ωB97M-V_kJ_per_mol": -154.0, "centre": "Hf6", "centre's_charge": 1.86, "centre's_neighbours": [{"atoms": "Hf6–O5", "group": "O(Si), which leaves", "length_ang": 2.024, "bond_order": 0.72, "charge": -0.97, "hydrogen_bonds_accepted": 0}, {"atoms": "Hf6–F7", "group": "F", "length_ang": 1.982, "bond_order": 0.69, "charge": -0.57, "hydrogen_bonds_accepted": 0, "angle_from_the_leaving_atom": 98}, {"atoms": "Hf6–F8", "group": "F", "length_ang": 1.983, "bond_order": 0.69, "charge": -0.57, "hydrogen_bonds_accepted": 0, "angle_from_the_leaving_atom": 97}, {"atoms": "Hf6–F9", "group": "F", "length_ang": 2.008, "bond_order": 0.63, "charge": -0.6, "hydrogen_bonds_accepted": 0, "angle_from_the_leaving_atom": 163}, {"atoms": "Hf6–O11", "group": "OH₂", "length_ang": 2.252, "bond_order": 0.37, "charge": -0.71, "hydrogen_bonds_accepted": 0, "angle_from_the_leaving_atom": 86}, {"atoms": "Hf6–O13", "group": "OH₂", "length_ang": 2.263, "bond_order": 0.36, "charge": -0.72, "hydrogen_bonds_accepted": 0, "angle_from_the_leaving_atom": 85}]}, {"point": "saddle 1", "what": "Between the two ends of its descents, Hf6–O5 breaks.", "unstable_mode_per_cm": "102i", "that_mode_mostly_changes": ["O5–Hf6"], "free_energy_at_25_C_kJ_per_mol": {"ωB97M-V": -33.1, "PBE0-D3(BJ)": -14.5, "r²SCAN-D4": -33.9, "LC-ωPBE-D3(BJ)": -23.3, "ωB97M-V in C-PCM": -69.9}, "energy_without_thermal_terms_by_ωB97M-V_kJ_per_mol": -96.6, "centre": "Hf6", "centre's_charge": 1.86, "centre's_neighbours": [{"atoms": "Hf6–O5", "group": "OH(Si), which leaves", "length_ang": 2.813, "bond_order": 0.13, "charge": -0.9, "hydrogen_bonds_accepted": 0}, {"atoms": "Hf6–F7", "group": "F", "length_ang": 1.987, "bond_order": 0.69, "charge": -0.57, "hydrogen_bonds_accepted": 0, "angle_from_the_leaving_atom": 136}, {"atoms": "Hf6–F8", "group": "F", "length_ang": 2.022, "bond_order": 0.6, "charge": -0.58, "hydrogen_bonds_accepted": 1, "angle_from_the_leaving_atom": 77}, {"atoms": "Hf6–F9", "group": "F", "length_ang": 1.985, "bond_order": 0.7, "charge": -0.57, "hydrogen_bonds_accepted": 0, "angle_from_the_leaving_atom": 141}, {"atoms": "Hf6–O11", "group": "OH", "length_ang": 2.05, "bond_order": 0.69, "charge": -0.87, "hydrogen_bonds_accepted": 1, "angle_from_the_leaving_atom": 76}, {"atoms": "Hf6–O12", "group": "OH₂", "length_ang": 2.317, "bond_order": 0.33, "charge": -0.71, "hydrogen_bonds_accepted": 0, "angle_from_the_leaving_atom": 67}, {"atoms": "Hf6–O13", "group": "OH₂", "length_ang": 2.314, "bond_order": 0.32, "charge": -0.7, "hydrogen_bonds_accepted": 0, "angle_from_the_leaving_atom": 61}]}, {"point": "the products' complex", "molecules": "HfH₅O₃F₃ + SiH₄O₄ + H₂O", "free_energy_at_25_C_kJ_per_mol": {"ωB97M-V": -65.1, "PBE0-D3(BJ)": -51.4, "r²SCAN-D4": -64.5, "LC-ωPBE-D3(BJ)": -58.3, "ωB97M-V in C-PCM": -91.3}, "energy_without_thermal_terms_by_ωB97M-V_kJ_per_mol": -124.5, "centre": "Hf6", "centre's_charge": 1.87, "centre's_neighbours": [{"atoms": "Hf6–O5", "group": "OH(Si), which leaves", "length_ang": 4.194, "bond_order": 0, "charge": -0.89, "hydrogen_bonds_accepted": 1}, {"atoms": "Hf6–F7", "group": "F", "length_ang": 2.033, "bond_order": 0.58, "charge": -0.58, "hydrogen_bonds_accepted": 1}, {"atoms": "Hf6–F8", "group": "F", "length_ang": 1.992, "bond_order": 0.67, "charge": -0.59, "hydrogen_bonds_accepted": 0}, {"atoms": "Hf6–F9", "group": "F", "length_ang": 1.981, "bond_order": 0.7, "charge": -0.57, "hydrogen_bonds_accepted": 0}, {"atoms": "Hf6–O11", "group": "OH₂", "length_ang": 2.251, "bond_order": 0.37, "charge": -0.72, "hydrogen_bonds_accepted": 0}, {"atoms": "Hf6–O12", "group": "OH", "length_ang": 2.019, "bond_order": 0.79, "charge": -0.82, "hydrogen_bonds_accepted": 1}, {"atoms": "Hf6–O13", "group": "OH₂", "length_ang": 2.294, "bond_order": 0.34, "charge": -0.71, "hydrogen_bonds_accepted": 0}]}], "barrier": {"at_25_C_kJ_per_mol": {"ωB97M-V": 58.3, "PBE0-D3(BJ)": 64.0, "r²SCAN-D4": 57.0, "LC-ωPBE-D3(BJ)": 62.0, "ωB97M-V in C-PCM": 59.4}, "range_over_the_methods_kJ_per_mol": 7.0, "that_range_as_percent_of_ωB97M-V's_barrier": 12, "by_ωB97M-V_it_runs": "from the reactants' complex to saddle 1", "its_parts_by_ωB97M-V_kJ_per_mol": {"energy_in_a_vacuum": 4.9, "the_continuum": 52.6, "zero_point_energy": -2.4, "thermal_enthalpy": -2.1, "minus_T_times_entropy": 5.3}, "the_same_rise_by_the_structures'_B3LYP-D4_kJ_per_mol": 73.6}, "rates": [{"celsius": 25, "barrier_by_ωB97M-V_kJ_per_mol": 58.3, "log10_of_the_rate_per_second_in_pure_water": {"ωB97M-V": 2.6, "PBE0-D3(BJ)": 1.6, "r²SCAN-D4": 2.8, "LC-ωPBE-D3(BJ)": 1.9, "ωB97M-V in C-PCM": 2.4}}, {"celsius": 80, "barrier_by_ωB97M-V_kJ_per_mol": 59.1, "log10_of_the_rate_per_second_in_pure_water": {"ωB97M-V": 4.1, "PBE0-D3(BJ)": 3.3, "r²SCAN-D4": 4.3, "LC-ωPBE-D3(BJ)": 3.6, "ωB97M-V in C-PCM": 4.0}}, {"celsius": 160, "barrier_by_ωB97M-V_kJ_per_mol": 60.3, "log10_of_the_rate_per_second_in_pure_water": {"ωB97M-V": 5.7, "PBE0-D3(BJ)": 5.0, "r²SCAN-D4": 5.8, "LC-ωPBE-D3(BJ)": 5.2, "ωB97M-V in C-PCM": 5.5}}], "net_reaction": {"about": "That bond's reaction with the neutral reagent, between separate molecules in the continuum with no explicit water, each at 1 mol/L but for water, which is pure. Against eight measured equilibria, ωB97M-V's net reactions are 28 kJ/mol (109%) too favourable for the four in which HF replaces a borate's OH, and 6 (47%) off on average for the rest.", "smiles": "O + O[Si](O)(O)[O][Hf]([F])([F])[F] >> O[Si](O)(O)O + [OH][Hf]([F])([F])[F]", "free_energy_at_25_C_kJ_per_mol": {"ωB97M-V": 4.8, "PBE0-D3(BJ)": 5.1, "r²SCAN-D4": 2.8, "LC-ωPBE-D3(BJ)": 6.4, "CCSD(T)": 7.8, "ωB97M-V in C-PCM": 3.8}, "energy_without_thermal_terms_by_ωB97M-V_kJ_per_mol": 31.2}, "starts_in_the_search": 12383, "series": ["MF₃–OSi(OH)₃, in which what changes is the element M", "HfF₃–OSi(OH)₃ with each etchant"], "structures_ang": {"the separate cluster": ["O -1.074 1.749 0.875", "Si 0.309 0.904 0.646", "O 1.384 1.910 -0.067", "O 1.001 0.408 2.047", "O -0.088 -0.357 -0.285", "Hf -0.691 -1.782 -1.468", "F -2.541 -2.209 -1.040", "F -0.577 -1.147 -3.302", "F 0.456 -3.336 -1.223", "H -1.050 2.538 1.436", "H 2.301 1.616 -0.176", "H 0.572 -0.295 2.557"], "the reactants' complex": ["O -3.389 -0.651 -1.190", "Si -1.867 -0.745 -0.585", "O -1.869 -1.507 0.893", "O -1.092 -1.655 -1.704", "O -1.168 0.673 -0.320", "Hf 0.033 2.295 -0.183", "F -1.115 3.366 1.027", "F -0.580 3.196 -1.839", "F 1.628 3.498 0.026", "O 0.739 -1.360 1.751", "O 0.928 1.274 1.614", "O 1.548 -1.517 -0.871", "O 1.493 1.076 -1.408", "H -4.050 -0.147 -0.692", "H -2.292 -2.378 0.949", "H -0.124 -1.742 -1.554", "H -0.222 -1.541 1.624", "H 1.011 -1.833 2.552", "H 0.888 0.278 1.723", "H 1.775 1.575 1.977", "H 2.306 -2.063 -1.129", "H 1.453 -1.603 0.108", "H 1.575 0.092 -1.236", "H 2.392 1.419 -1.535"], "saddle 1": ["O -0.812 -2.237 1.119", "Si 0.657 -1.550 1.127", "O 0.899 -0.478 2.353", "O 1.825 -2.679 1.244", "O 0.740 -0.599 -0.207", "Hf -1.290 1.250 -0.820", "F -2.530 1.568 -2.338", "F 0.355 2.101 -1.631", "F -2.207 2.840 -0.064", "O 2.714 0.975 -0.909", "O -2.277 -0.239 0.184", "O -0.195 1.741 1.162", "O -0.793 -0.422 -2.341", "H -1.506 -1.595 0.781", "H 0.221 1.054 1.736", "H 1.781 -3.470 0.685", "H 3.264 0.663 -1.644", "H 2.042 1.561 -1.316", "H -2.899 0.021 0.881", "H 1.583 -0.104 -0.434", "H 0.825 -0.747 3.281", "H -0.695 2.333 1.747", "H -0.172 -1.039 -1.909", "H -1.531 -0.949 -2.687"], "the products' complex": ["O 0.098 2.685 -0.277", "Si -1.440 2.443 0.204", "O -1.599 2.125 1.789", "O -2.322 3.791 -0.051", "O -1.974 1.159 -0.703", "Hf 0.918 -1.123 1.300", "F 1.605 0.663 0.616", "F 0.320 -3.000 1.595", "F 2.378 -1.248 2.633", "O 1.160 -1.751 -2.614", "O -0.423 -1.076 -0.506", "O -0.528 -0.246 2.404", "O 2.398 -1.985 -0.226", "H 0.749 1.992 -0.019", "H -1.213 1.253 2.090", "H -2.339 4.184 -0.937", "H 1.462 -1.067 -3.235", "H 0.961 -2.529 -3.159", "H -1.012 -0.288 -0.631", "H 0.000 -1.275 -1.378", "H -1.179 -0.743 2.921", "H -2.897 0.879 -0.593", "H 2.781 -2.860 -0.053", "H 2.096 -1.982 -1.172"]}, "run_times": ["search by a learned potential (OrbMol-v2) plus a model of solvation (24 atoms): 553 s on 32 vCPUs (AMD EPYC).", "convergence of saddles, with the descents to their ends, by B3LYP-D4 in C-PCM water, in PySCF, 2 runs (24 atoms): 375 to 689 s each on 8 vCPUs (AMD EPYC).", "relaxation of the lowest candidates by B3LYP-D4 in C-PCM water, in PySCF, 3 runs (12 to 24 atoms): 358 to 825 s each on 8 vCPUs (AMD EPYC).", "search by a learned potential (OrbMol-v2) plus a model of solvation, 5 runs (12 to 24 atoms): 99 to 737 s each on 16 vCPUs (AMD EPYC, Intel Xeon).", "vibrations by B3LYP-D4 in C-PCM water, in PySCF, 4 runs (12 to 24 atoms): 134 to 1,039 s each on 16 vCPUs (AMD EPYC).", "def2-TZVPD single points in PySCF, in four functionals in SMD water, and in ωB97M-V also in C-PCM and a vacuum, 4 runs (24 atoms): 539 to 772 s each on 8 vCPUs (AMD EPYC, Intel Xeon).", "relaxation of the lowest candidates by B3LYP-D4 in C-PCM water, in PySCF, 4 runs (3 to 12 atoms): 17 to 133 s each on 4 vCPUs (AMD EPYC, Intel Xeon).", "vibrations by B3LYP-D4 in C-PCM water, in PySCF, 4 runs (3 to 12 atoms): 7 to 235 s each on 4 vCPUs (AMD EPYC, Intel Xeon).", "search by a learned potential (OrbMol-v2) plus a model of solvation, 3 runs (3 to 9 atoms): 10 to 208 s each on 4 vCPUs (AMD EPYC).", "def2-TZVPD single points in PySCF, in four functionals in SMD water, and in ωB97M-V also in C-PCM and a vacuum, 5 runs (3 to 12 atoms): 18 to 401 s each on 4 vCPUs (AMD EPYC, Intel Xeon)."]}